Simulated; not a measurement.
{"film": "amorphous Ga–Zn oxide (Ga:Zn = 1:2)", "defect": "an oxygen vacancy", "method": "Plane-wave PAW DFT in VASP 6.6.1, with the potentials In_d, Ga_d_GW, Zn, O and H, at 450 eV, in a periodic amorphous cell of about 72 metal atoms, made self-consistent at the one k-point (¼, ¼, ¼). Each run begins with a rough one in PBEsol, which in a charged cell gives a BRMIX warning, as it starts from neutral atoms. Every run is a single point at a structure that r²SCAN relaxed in our DFT code, in a cell that a learned potential had quenched. A defect's structure is a minimum from a search about one site. It needn't be the lowest there, nor its charge the stable one. The cell has one defect for about 100 O, and a uniform background cancels any charge. Its O are matched to the perfect film's by the least movement, which also names any vacant site, and a distance from the defect is from the nearest of that site and its H. The O K edge is the absorption of X-rays by one O's 1s electron, in the dipole approximation, as the mean of three polarisations. The cell is made self-consistent, without spin, with a whole 1s electron or half of one taken from that O and from the cell, in the meta-GGA r²SCAN or LAK. With that density held, the empty levels are found at four special k-points. A line's energy is its level, plus the cost in total energy of the whole hole in the same functional, plus one constant for each method, which puts crystalline ZnO's highest peak at 537.6 eV, the median of seven published spectra, which span 1.1 eV. Lines are Gaussians, 1 eV wide at half height, and there are no vibrations or excitations of a second electron. Everything is for 528 to 548 eV. The edge is where the cross-section first reaches 0.25 Mb, the mean energy is weighted by it, and a peak is a maximum that stands out by 3% of the highest. An initial-state shift is the depth of r²SCAN's 1s level with no hole, less the mean in the perfect cell. For that, the levels of the half of the atoms that lie furthest from the defect are aligned with the perfect cell's. The O is the hydroxyl's, or at a vacancy the one within 4 Å whose level the vacancy changes most, up or down. It's compared with the O at the same site of the perfect film. A film's spectrum would be the mean over all its O. The initial-state shifts aren't corrected for the charged defect's periodic images or background. In, Ga and Zn count as bonded to O within 2.65, 2.35 and 2.5 Å, and to H within 2.45, 2.2 and 2.25, and H to O within 1.3.", "film's_making": "The film is modelled by 7 cubic, periodic and stoichiometric cells of 156 atoms, with no surface and no hydrogen of their own. A learned potential cooled each from a melt, at 30 K/ps from 1,900 to 700 K, at no pressure. Most compositions were cooled more slowly, but those like this one then tend to crystallise. 1 more of this film's cells was dropped for beginning to crystallise. r²SCAN relaxed the cells to zero pressure, though a cube keeps a shear stress of about 1 GPa, and aged them: it put a vacancy (neutral, and +2) or a proton at each O, or a hydride beside each metal atom, relaxed, undid that and relaxed again, and kept any form that was over 0.04 eV lower with no O–O or metal–metal bond. A wider search can still find lower ones. A sputtered or ALD film isn't made so, and its structure may differ.", "known_errors": "At three sites in r²SCAN with a whole hole, a 3×3×3 mesh in place of the four k-points changed the cross-section by 1% on average, and moved the edge and peaks by at most 0.1 eV, though a faint peak can come or go. No larger cell was tried, and no second code has repeated a spectrum.", "lab_check": "Six measured peaks of crystalline β-Ga₂O₃, In₂O₃ and Mg(OH)₂ were compared with our nearest ones. On the scale that we had fixed beforehand, from the highest peaks of ZnO and MgO, r²SCAN's with a whole hole were 1.0 eV off on average, or 30% of the peaks' spacing, which misses our bar of 15%. That matched different peaks of MgO, so after seeing the spectra we set the scale here on ZnO alone. On it the miss is 0.5 eV (15%) with a whole hole in either functional, which is no fresh test. Half a hole does as well on the oxides, but gives no separate first peak in the hydroxide. The heights weren't checked, and we found no measured spectrum of a film like these or of a defect.", "series": "O K edges: oxygen vacancies in amorphous Ga–Zn oxide (Ga:Zn = 1:2)", "cell": {"name": "cell 5, site 116", "atoms_with_no_defect": "Ga24 Zn48 O84", "side_Å": 12.67, "film's_density_g/cm³": 5.14}, "charge": "+2", "metals_about_the_vacant_site_in_the_perfect_film": "GaZn3", "atoms_within_4_Å_of_the_defect_or_described_below,_by_their_numbers_in_this_cell,_xyz_in_Å": "the vacant site: 0.00 0.00 0.00; O 139: -1.02 1.76 -0.03; Zn 47: 0.39 -1.91 0.74; O 141: 1.03 0.45 1.79; Ga 13: -2.02 0.43 -1.01; Zn 56: 2.32 0.83 0.35; Zn 58: -0.05 1.98 1.78; O 113: 1.54 1.86 -1.18; O 116: 0.14 -2.60 -1.00; O 95: -2.45 -1.30 -0.41; Zn 46: 0.81 0.68 -2.66; O 115: -1.11 0.39 -2.63; O 134: -1.06 -1.89 2.09; Ga 20: -0.05 2.93 -1.07; Zn 42: -1.25 -0.21 3.11; O 81: 3.28 -0.82 -0.31; O 111: 1.79 -2.04 2.16; Zn 52: -1.71 -2.55 -1.68; Zn 67: -2.93 1.78 1.30; O 109: -1.77 1.65 2.78; Ga 2: 1.83 -0.41 3.25; O 130: -3.63 1.00 -0.29; O 151: 2.18 -0.56 -3.12; Zn 43: -2.77 -2.45 1.36", "about_this_form": ["A wider search in r²SCAN has since found a lower form at this site and charge.", "The film doesn't go back once this defect is undone, so its changes include a lasting rearrangement."], "O": "atom 115", "is": "the most changed O within 4 Å", "neighbours_(and_how_many_O_each_metal_has)": "Ga at 1.85 Å (4 O), Ga at 1.90 Å (4 O), Zn at 1.94 Å (4 O)", "from_the_defect_Å": 2.88, "in_the_perfect_film": "Ga at 1.86 Å (4 O), Ga at 1.88 Å (5 O), Zn at 1.96 Å (4 O)", "moved_from_there_Å": 0.13, "initial-state_shift_in_r²SCAN_eV": 0.82, "of_which_the_change_from_the_perfect_film_eV": 0.68, "absorption_in_the_perfect_film": {"cross-section_in_Mb_at_every_0.5_eV_from_528_eV": {"r²SCAN, whole hole": "0.00 0.00 0.00 0.00 0.00 0.00 0.00 0.03 0.10 0.24 0.44 0.71 1.04 1.29 1.23 0.95 0.80 0.85 0.84 0.74 0.68 0.67 0.67 0.54 0.44 0.44 0.47 0.49 0.45 0.42 0.39 0.36 0.37 0.39 0.42 0.43 0.45 0.44 0.47 0.49 0.48", "r²SCAN, half a hole": "0.00 0.00 0.00 0.00 0.00 0.00 0.02 0.06 0.12 0.22 0.36 0.56 0.81 1.07 1.20 1.09 1.02 1.06 1.04 0.96 0.90 0.92 0.80 0.63 0.57 0.57 0.59 0.58 0.57 0.56 0.49 0.46 0.46 0.49 0.50 0.51 0.48 0.49 0.54 0.57 0.54", "LAK, whole hole": "0.00 0.00 0.00 0.00 0.00 0.00 0.01 0.04 0.12 0.26 0.46 0.76 1.09 1.28 1.15 0.89 0.78 0.81 0.80 0.71 0.65 0.65 0.66 0.53 0.43 0.42 0.46 0.47 0.42 0.38 0.37 0.35 0.36 0.39 0.42 0.43 0.44 0.43 0.46 0.49 0.47"}, "peaks_in_eV_(and_Mb)": {"r²SCAN, whole hole": "534.7 (1.31), 536.7 (0.86), 541.4 (0.49)", "r²SCAN, half a hole": "535.0 (1.20), 536.6 (1.07)", "LAK, whole hole": "534.5 (1.28), 541.3 (0.47)"}, "edge_eV": {"r²SCAN, whole hole": 532.52, "r²SCAN, half a hole": 532.64, "LAK, whole hole": 532.47}, "mean_energy_eV": {"r²SCAN, whole hole": 538.94, "r²SCAN, half a hole": 539.29, "LAK, whole hole": 538.89}}, "absorption_with_the_defect": {"cross-section_in_Mb_at_every_0.5_eV_from_528_eV": {"r²SCAN, whole hole": "0.00 0.00 0.00 0.00 0.00 0.00 0.00 0.01 0.05 0.18 0.44 0.86 1.36 1.55 1.40 1.08 0.76 0.63 0.65 0.70 0.66 0.59 0.58 0.53 0.41 0.36 0.33 0.31 0.31 0.34 0.38 0.42 0.43 0.41 0.41 0.42 0.43 0.46 0.50 0.54 0.55", "r²SCAN, half a hole": "0.00 0.00 0.00 0.00 0.00 0.00 0.01 0.03 0.09 0.19 0.33 0.56 0.86 1.26 1.64 1.55 1.15 0.90 0.85 0.89 0.84 0.78 0.77 0.65 0.54 0.48 0.41 0.38 0.38 0.42 0.47 0.50 0.49 0.47 0.47 0.47 0.50 0.52 0.55 0.61 0.59", "LAK, whole hole": "0.00 0.00 0.00 0.00 0.00 0.00 0.00 0.02 0.07 0.21 0.50 0.98 1.42 1.50 1.30 0.95 0.66 0.59 0.65 0.69 0.64 0.56 0.57 0.52 0.39 0.35 0.32 0.29 0.29 0.31 0.35 0.40 0.41 0.40 0.41 0.42 0.42 0.45 0.49 0.53 0.55"}, "peaks_in_eV_(and_Mb)": {"r²SCAN, whole hole": "534.5 (1.55), 537.6 (0.70)", "r²SCAN, half a hole": "535.1 (1.67)", "LAK, whole hole": "534.3 (1.52), 537.5 (0.69)"}, "edge_eV": {"r²SCAN, whole hole": 532.67, "r²SCAN, half a hole": 532.75, "LAK, whole hole": 532.58}, "mean_energy_eV": {"r²SCAN, whole hole": 538.8, "r²SCAN, half a hole": 539.09, "LAK, whole hole": 538.73}}, "change_from_the_perfect_film_eV": {"edge": {"r²SCAN, whole hole": 0.14, "r²SCAN, half a hole": 0.11, "LAK, whole hole": 0.11}, "mean energy": {"r²SCAN, whole hole": -0.14, "r²SCAN, half a hole": -0.2, "LAK, whole hole": -0.15}}, "run_times": ["r²SCAN ground state, with core levels and field gradients, in VASP, 2 runs (155 to 156 atoms): 452 to 606 s each on 16 vCPUs (AMD EPYC, Intel Xeon).", "r²SCAN single point with a core hole, and its absorption at that density, in VASP, 2 runs (155 to 156 atoms): 1,765 to 1,947 s each on 16 vCPUs (AMD EPYC, Intel Xeon).", "r²SCAN single point with half a core hole, and its absorption at that density, in VASP, 2 runs (155 to 156 atoms): 1,133 to 2,419 s each on 16 vCPUs (AMD EPYC, Intel Xeon).", "LAK single point with a core hole, and its absorption at that density, in VASP, 2 runs (155 to 156 atoms): 1,737 to 1,790 s each on 16 vCPUs (AMD EPYC).", "LAK ground state, with core levels and field gradients, in VASP, 2 runs (155 to 156 atoms): 540 to 1,017 s each on 16 vCPUs (AMD EPYC)."]}